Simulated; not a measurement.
{"material": "amorphous Si₀.₉Ho₀.₁O₁.₉₅ on GaN", "family": "amorphous insulators on GaN and silicon carbide", "design": {"channel": "GaN", "host": "Si", "guest": "Ho", "share": 0.1, "nitrogen": 0}, "what": "one cell of amorphous Si₀.₉Ho₀.₁O₁.₉₅", "formula": "Ho4O76Si35", "method": "Quenched from the melt with the learned potential PET-MAD, which also gave the vibrations, and relaxed with its cell in r²SCAN (our DFT code). The gap with vibrations is from one snapshot, so its difference from the gap at rest is noisy. A gap is at Γ. It passes over one filled level for every 20 anions, and up to as many empty ones that are spread over fewer than ten atoms. The optical permittivity is from r²SCAN in VASP.", "check_against_measurements": {"summary": "Barriers for holes were compared with 18 photoemission values from three groups, mostly of simple oxides on GaN. A change of insulator within one group's values was 0.63 eV off, against 1.03 eV for predicting no change, but among the metal oxides alone it was hardly better than predicting no change. Barriers for electrons failed the same check (1.6 eV off, no better than no change), and oxynitrides, the interface's own dipole and the other properties are unchecked.", "properties": {"barrier for holes": {"bar": "missed, with an error in a change of 0.63 eV, where 0.5 was allowed and predicting no change gives 1.03", "least_change_taken_as_resolved": "0.65 eV"}}, "failed": {"barrier for electrons": "an error in a change of 1.63 eV, against a bar of 0.50 and 1.60 for predicting no change"}}, "known_limit": "Against 12 measured cases on GaN and SiC, ten of this method's conduction edges were within about 0.8 eV, as often high as low. MgO's was about 3 eV too low, and that of an oxide of Al and Ti 1.5 eV too high. So a change in the barrier for electrons between insulators was no better than predicting none. Where our DFT code holds a lanthanide's 4f shell in the core, it uses pslibrary's PAW files with an added f projector. That projector was set by agreement with VASP, so a repeat in VASP isn't wholly independent.", "caveats": ["The learned potential treated Ho as Y. DFT has Ho with its 4f shell in the core, so the edges leave out any 4f levels.", "By our own rule, a cell is partly crystallised if its cations' strongest Bragg peak is over half a perfect crystal's. Glassy ones have 0.15 to 0.4 of it, and some lie between.", "The hybrid's gaps of these glasses can miss those of real films by about 2 eV either way. Silica's is 9.9 eV against a measured 8.9 (Afanas'ev and Stesmans, 2000), and MgO's barriers on GaN are 2.3 eV for holes and 0.1 for electrons, against a measured 1.2 and 2.8 (Supardan and colleagues, 2019)."], "quench_ps": 13.8, "partly_crystallised": false, "density_g_cm3": 2.902, "optical_permittivity_zz": 2.337, "gap_ev": {"r2scan": 5.353, "hse06": 6.458, "dielectric_dependent_pbe0": 9.023, "dielectric_dependent_pbe0_with_vibrations": 8.722}, "cations": {"Ho": {"anions_around": 6.0, "median_bond_angstrom": 2.245}, "Si": {"anions_around": 4.0, "median_bond_angstrom": 1.621}}, "largest_force_left_ev_angstrom": 0.029, "structure_from_learned_potential": {"lattice_angstrom": [[11.794, 0.0, 0.0], [0.0, 11.794, 0.0], [0.0, 0.0, 11.794]], "sites_fractional": [["Si", 0.6474, 0.4549, 0.9659], ["O", 0.2815, 0.074, 0.0336], ["O", 0.809, 0.6721, 0.1961], ["O", 0.264, 0.7835, 0.5787], ["O", 0.4902, 0.48, 0.6426], ["O", 0.0907, 0.8282, 0.9808], ["Si", 0.6833, 0.8936, 0.3602], ["Ho", 0.4596, 0.2895, 0.0975], ["O", 0.0749, 0.3705, 0.7617], ["Si", 0.565, 0.2023, 0.4292], ["O", 0.119, 0.5517, 0.8832], ["O", 0.9238, 0.2682, 0.4105], ["Si", 0.1717, 0.4696, 0.7847], ["Si", 0.3122, 0.9776, 0.1247], ["O", 0.9091, 0.9927, 0.5194], ["O", 0.9119, 0.4741, 0.8723], ["O", 0.5838, 0.4763, 0.8471], ["Si", 0.4305, 0.7488, 0.0644], ["O", 0.9435, 0.8945, 0.8187], ["O", 0.5354, 0.7335, 0.1547], ["Si", 0.5848, 0.536, 0.7235], ["Si", 0.8296, 0.2555, 0.9751], ["O", 0.5753, 0.124, 0.0996], ["O", 0.4013, 0.6704, 0.3255], ["Si", 0.0404, 0.273, 0.111], ["Si", 0.9876, 0.5873, 0.8913], ["O", 0.1092, 0.3869, 0.1473], ["O", 0.7061, 0.9241, 0.4911], ["O", 0.8727, 0.848, 0.0459], ["O", 0.5217, 0.3049, 0.505], ["O", 0.3285, 0.4086, 0.5113], ["O", 0.0085, 0.7893, 0.1972], ["O", 0.2829, 0.4088, 0.8358], ["O", 0.3167, 0.3219, 0.1998], ["Si", 0.43, 0.3668, 0.5886], ["Si", 0.3638, 0.8605, 0.6377], ["O", 0.5696, 0.4317, 0.0793], ["O", 0.1437, 0.3248, 0.3549], ["O", 0.0488, 0.7357, 0.5724], ["Si", 0.0433, 0.229, 0.3559], ["Si", 0.2076, 0.3853, 0.2457], ["O", 0.7684, 0.4113, 0.4812], ["Si", 0.0386, 0.9953, 0.4737], ["O", 0.1181, 0.0226, 0.8839], ["O", 0.3844, 0.8076, 0.762], ["O", 0.5457, 0.0725, 0.6821], ["Si", 0.1894, 0.124, 0.9405], ["Ho", 0.7222, 0.5003, 0.1941], ["O", 0.6242, 0.9948, 0.2885], ["O", 0.1474, 0.8348, 0.7605], ["Ho", 0.7172, 0.7587, 0.0264], ["Si", 0.6709, 0.06, 0.0111], ["Si", 0.348, 0.288, 0.8227], ["Si", 0.5089, 0.774, 0.81], ["O", 0.0871, 0.56, 0.4447], ["Si", 0.8105, 0.4708, 0.5964], ["O", 0.8383, 0.8125, 0.6434], ["O", 0.2012, 0.7363, 0.2835], ["Si", 0.0739, 0.897, 0.8597], ["Si", 0.804, 0.9338, 0.5879], ["Si", 0.9838, 0.7771, 0.0499], ["O", 0.3342, 0.6589, 0.1104], ["Si", 0.6342, 0.0101, 0.7654], ["O", 0.9705, 0.6443, 0.017], ["O", 0.2447, 0.5191, 0.2736], ["O", 0.7879, 0.1335, 0.0242], ["O", 0.9552, 0.6779, 0.7929], ["O", 0.3393, 0.9987, 0.6318], ["O", 0.6574, 0.9322, 0.0461], ["O", 0.0643, 0.9052, 0.3697], ["O", 0.3979, 0.2818, 0.6932], ["O", 0.5985, 0.5694, 0.3011], ["O", 0.1142, 0.9503, 0.5776], ["O", 0.8054, 0.8685, 0.2997], ["O", 0.0285, 0.1923, 0.223], ["O", 0.5842, 0.8864, 0.7987], ["Si", 0.8787, 0.7556, 0.2748], ["O", 0.5276, 0.198, 0.2927], ["O", 0.5984, 0.7865, 0.358], ["Si", 0.9409, 0.3656, 0.7897], ["O", 0.8994, 0.2516, 0.8558], ["O", 0.1059, 0.2056, 0.0115], ["O", 0.0789, 0.1177, 0.4298], ["O", 0.9236, 0.7028, 0.3901], ["O", 0.4368, 0.2761, 0.9238], ["O", 0.1969, 0.9377, 0.1911], ["O", 0.553, 0.6685, 0.738], ["O", 0.4824, 0.8776, 0.5661], ["O", 0.9161, 0.3099, 0.0677], ["O", 0.869, 0.3745, 0.6741], ["O", 0.7027, 0.2024, 0.4323], ["O", 0.2542, 0.1867, 0.8396], ["O", 0.4981, 0.0874, 0.4701], ["Si", 0.7915, 0.3054, 0.3957], ["Si", 0.1248, 0.8474, 0.2635], ["O", 0.7663, 0.3452, 0.2697], ["O", 0.7069, 0.5273, 0.6648], ["O", 0.4082, 0.0254, 0.2119], ["O", 0.4953, 0.7326, 0.9436], ["Si", 0.1356, 0.8237, 0.6249], ["O", 0.7226, 0.339, 0.9591], ["Si", 0.8666, 0.7841, 0.7774], ["Si", 0.9897, 0.6375, 0.4935], ["Si", 0.5361, 0.0757, 0.2254], ["Ho", 0.2513, 0.5671, 0.5126], ["O", 0.7187, 0.5625, 0.0114], ["O", 0.8969, 0.5722, 0.5678], ["O", 0.7522, 0.0055, 0.6939], ["O", 0.369, 0.87, 0.0623], ["Si", 0.4698, 0.0187, 0.5833], ["O", 0.6399, 0.0842, 0.879], ["O", 0.1993, 0.5449, 0.677], ["Si", 0.5364, 0.686, 0.2896], ["Si", 0.2937, 0.6422, 0.2416], ["O", 0.7585, 0.7587, 0.8517]]}, "structure_after_r2scan": {"lattice_angstrom": [[11.908, -0.27, 0.238], [-0.27, 11.758, 0.097], [0.238, 0.097, 11.696]], "sites_fractional": [["Si", 0.6491, 0.4464, 0.9721], ["O", 0.2916, 0.0832, 0.0314], ["O", 0.8012, 0.6647, 0.2071], ["O", 0.2669, 0.7871, 0.576], ["O", 0.5039, 0.481, 0.6443], ["O", 0.0877, 0.8196, 0.9764], ["Si", 0.6796, 0.8906, 0.3634], ["Ho", 0.4481, 0.2732, 0.0937], ["O", 0.0784, 0.3744, 0.7577], ["Si", 0.5579, 0.2071, 0.4287], ["O", 0.1159, 0.5562, 0.8806], ["O", 0.916, 0.2614, 0.4139], ["Si", 0.1724, 0.4779, 0.781], ["Si", 0.3166, 0.9803, 0.1192], ["O", 0.9146, 0.9858, 0.5167], ["O", 0.9116, 0.4706, 0.8654], ["O", 0.586, 0.4711, 0.8556], ["Si", 0.4343, 0.7565, 0.0636], ["O", 0.9496, 0.8964, 0.8152], ["O", 0.5313, 0.7418, 0.1582], ["Si", 0.5949, 0.5308, 0.7298], ["Si", 0.8319, 0.255, 0.9761], ["O", 0.5735, 0.1163, 0.0978], ["O", 0.3887, 0.6779, 0.3283], ["Si", 0.0401, 0.2721, 0.1095], ["Si", 0.9851, 0.5859, 0.8904], ["O", 0.1124, 0.3868, 0.1413], ["O", 0.7077, 0.9208, 0.4933], ["O", 0.8728, 0.8398, 0.0483], ["O", 0.5169, 0.3177, 0.4907], ["O", 0.3359, 0.4293, 0.5126], ["O", 0.0037, 0.7855, 0.197], ["O", 0.2822, 0.4195, 0.8277], ["O", 0.3124, 0.3218, 0.1986], ["Si", 0.4333, 0.3785, 0.5831], ["Si", 0.3679, 0.8526, 0.6448], ["O", 0.57, 0.4102, 0.0865], ["O", 0.1351, 0.3303, 0.3541], ["O", 0.0488, 0.7446, 0.5707], ["Si", 0.0361, 0.23, 0.3569], ["Si", 0.205, 0.3864, 0.2415], ["O", 0.7715, 0.411, 0.4834], ["Si", 0.0435, 0.9949, 0.4699], ["O", 0.126, 0.0184, 0.8908], ["O", 0.392, 0.7799, 0.758], ["O", 0.5573, 0.0768, 0.6789], ["Si", 0.1933, 0.125, 0.9427], ["Ho", 0.7059, 0.4963, 0.2034], ["O", 0.6176, 0.9908, 0.2942], ["O", 0.1518, 0.8392, 0.7566], ["Ho", 0.7153, 0.7547, 0.0329], ["Si", 0.671, 0.0555, 0.0108], ["Si", 0.3446, 0.2992, 0.818], ["Si", 0.5169, 0.7657, 0.8075], ["O", 0.0906, 0.5739, 0.4396], ["Si", 0.8174, 0.4651, 0.5989], ["O", 0.8361, 0.8101, 0.6463], ["O", 0.1949, 0.7372, 0.2779], ["Si", 0.0766, 0.8955, 0.8585], ["Si", 0.8053, 0.9299, 0.5872], ["Si", 0.9795, 0.7687, 0.0508], ["O", 0.3335, 0.6659, 0.1082], ["Si", 0.6391, 0.0119, 0.7624], ["O", 0.9634, 0.6353, 0.0197], ["O", 0.2421, 0.5199, 0.2701], ["O", 0.7867, 0.1314, 0.027], ["O", 0.9516, 0.6805, 0.7967], ["O", 0.3469, 0.9898, 0.6609], ["O", 0.6586, 0.9262, 0.046], ["O", 0.067, 0.907, 0.3643], ["O", 0.3959, 0.2885, 0.687], ["O", 0.5748, 0.5663, 0.2988], ["O", 0.124, 0.9559, 0.5693], ["O", 0.8001, 0.8656, 0.2983], ["O", 0.0204, 0.1932, 0.2247], ["O", 0.5824, 0.8867, 0.7911], ["Si", 0.8719, 0.753, 0.2793], ["O", 0.5285, 0.195, 0.2913], ["O", 0.5934, 0.7805, 0.3651], ["Si", 0.9445, 0.363, 0.7848], ["O", 0.9013, 0.2474, 0.8539], ["O", 0.1081, 0.1997, 0.0159], ["O", 0.0789, 0.1214, 0.4271], ["O", 0.9203, 0.7079, 0.3955], ["O", 0.4284, 0.2882, 0.92], ["O", 0.1959, 0.9347, 0.177], ["O", 0.5729, 0.6647, 0.7412], ["O", 0.482, 0.8832, 0.5644], ["O", 0.9212, 0.3083, 0.0639], ["O", 0.877, 0.3666, 0.6685], ["O", 0.6935, 0.203, 0.4367], ["O", 0.2509, 0.1943, 0.8366], ["O", 0.4824, 0.0965, 0.4785], ["Si", 0.7894, 0.3043, 0.3981], ["Si", 0.121, 0.8457, 0.2569], ["O", 0.7687, 0.3479, 0.272], ["O", 0.7183, 0.5163, 0.6757], ["O", 0.4042, 0.0248, 0.2149], ["O", 0.5016, 0.7313, 0.9447], ["Si", 0.1406, 0.8298, 0.6203], ["O", 0.7287, 0.3374, 0.9595], ["Si", 0.8672, 0.7855, 0.7801], ["Si", 0.9926, 0.6444, 0.4927], ["Si", 0.535, 0.0713, 0.2287], ["Ho", 0.2522, 0.5788, 0.5054], ["O", 0.7133, 0.5588, 0.0203], ["O", 0.9042, 0.5708, 0.5723], ["O", 0.7586, 0.0064, 0.6919], ["O", 0.3792, 0.8788, 0.0545], ["Si", 0.4698, 0.0213, 0.5934], ["O", 0.6433, 0.0821, 0.8784], ["O", 0.1998, 0.5585, 0.6727], ["Si", 0.5254, 0.6872, 0.2923], ["Si", 0.2875, 0.6466, 0.2396], ["O", 0.757, 0.7633, 0.8578]]}, "run_times": ["r²SCAN and HSE06 on the channel's crystal in our DFT code (4 atoms): 11 s on 16 vCPUs (Intel Xeon).", "melt, quench and vibrations of the glass with PET-MAD, 6 runs (115 atoms): 1,109 to 2,383 s each on 4 vCPUs (AMD EPYC, Intel Xeon).", "r²SCAN relaxation of the glass in our DFT code, 6 runs (115 atoms): 134 to 605 s each on 16 vCPUs (AMD EPYC, Intel Xeon).", "levels of the glass in our DFT code, once with HSE06 and twice with dielectric-dependent PBE0, 6 runs (115 atoms): 195 to 886 s each on 16 vCPUs (AMD EPYC, Intel Xeon).", "melt and quench of the insulator on the channel with PET-MAD, 10 runs (295 atoms): 1,285 to 1,988 s each on 16 vCPUs (AMD EPYC, Intel Xeon).", "r²SCAN relaxation of the stack in our DFT code, 10 runs (385 atoms): 460 to 963 s each on 16 vCPUs (AMD EPYC, Intel Xeon)."]}